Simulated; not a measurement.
{"formula": "Ca3ZnO4", "space_group": "P4/mmm", "property": "lattice thermal conductivity", "of": {"temperature_K": 300}, "method": {"name": "harmonic phonons by finite displacements in r²SCAN", "program": "Our DFT code for the forces and phonopy 4.13 for the interpolation, with our own scripts for the force constants and sums", "known_error": "In our tests of r²SCAN, 11 of 136 crystals with a measured structure had an imaginary mode, and in 7 crystals whose lowest mode was at 20i to 73i cm⁻¹, VASP's lay within 9 cm⁻¹ of it."}, "notes": ["The remaining notes are on the crystal's structure and ground state.", "The gap in r²SCAN is typically 20 to 30% too narrow, by our tests."], "caution": "Some of these results are doubtful; see the notes after them.", "values": {"conductivity_W_per_m_K": null}, "structure": {"cell": {"a": 3.335, "c": 9.232}, "sites": [["Ca", "1a", 0, 0, 0], ["Ca", "2h", 0.5, 0.5, 0.263], ["Zn", "1b", 0, 0, 0.5], ["O", "1c", 0.5, 0.5, 0], ["O", "1d", 0.5, 0.5, 0.5], ["O", "2g", 0, 0, 0.2666]], "relaxed_in": "r²SCAN", "starting_structure": "a calculated one from the Alexandria database"}, "ground_state": {"method": "r²SCAN", "program": "our DFT code", "energy_above_hull_meV_per_atom": 84, "magnetic_order": "none"}, "notes_on_the_results": {"notes": ["No conductivity was calculated, since the Boltzmann equation needs every phonon to be real.", "There are imaginary modes at 12 of the 12 wavevectors that were calculated. The lowest calculated mode is 170i cm⁻¹ at Γ. It has 65% of its kinetic energy on O and 35% on Zn, and moves the atoms mostly perpendicular to c. O moves furthest. So the crystal would distort at 0 K, unless zero-point motion prevents it. Heat can make such a structure stable, which harmonic phonons can't show."]}, "run_times": {"this_property": ["Our DFT code, r²SCAN single point, 33 runs: from 9 s (8 atoms, 128 k-points) to 25 s (16 atoms, 64 k-points) on 4 vCPUs (AMD EPYC), summing to 9.1 min.", "Our DFT code, r²SCAN single point, 23 runs (32 atoms, 32 k-points): 12 to 19 s each on 16 vCPUs (AMD EPYC), summing to 5.5 min.", "Our DFT code, r²SCAN DFPT permittivity and Born charges with their ground state (8 atoms, 100 k-points, further k-points of its own for the field's response): 18 s on 4 vCPUs (AMD EPYC).", "phonopy, phonon spectrum and thermal properties from given force constants (8 atoms): 3 s on 4 vCPUs (AMD EPYC).", "phonopy, phonon density of states from given force constants (8 atoms): 3 s on 4 vCPUs (AMD EPYC).", "Together these used 2.1 vCPU-hours."]}}